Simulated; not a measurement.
{"formula": "Ni5Pt7", "space_group": "Pm", "property": "electric field gradients and quadrupole couplings", "method": {"name": "r²SCAN", "program": "our DFT code", "known_error": "These runs use our DFT code's usual PAW data, as the ground state did."}, "notes": ["The gradients are for atoms at rest. Vzz is the tensor's principal value of largest size. A coupling is the size of eQVzz/h, for the isotope's tabulated quadrupole moment Q (Stone, IAEA, INDC(NDS)-0833, 2021). A site's number counts its element's sites in the structure's order.", "Spin–orbit coupling is left out, which can move the gradients at and beside Pt. In our tests it moved some heavy elements' by next to nothing, and Bi's in Bi₂Se₃ by over half.", "The gradients are those of the magnetic state, whose order, uneven filling of the orbitals or slight distortion can give a site a gradient or an asymmetry that the structure's symmetry forbids. Where it makes a site's atoms differ, the largest is given. An NQR line leaves out the hyperfine field of that order, which would split it.", "The remaining notes are on the crystal's structure and ground state.", "r²SCAN can give a metal moments that are too large, or that the real one lacks, and can choose the wrong order."], "caution": "Some of these results are doubtful; see the notes after them.", "structure": {"cell": {"a": 6.528, "b": 2.717, "c": 9.239, "beta": 90.83}, "sites": [["Ni", "1a", 0, 0, 0], ["Ni", "1a", 0.3274, 0, 0.3209], ["Ni", "1a", 0.655, 0, 0.168], ["Ni", "1b", 0.3366, 0.5, 0.087], ["Ni", "1b", 0.9999, 0.5, 0.7605], ["Pt", "1a", 0.316, 0, 0.847], ["Pt", "1a", 0.6743, 0, 0.6757], ["Pt", "1a", 0.9943, 0, 0.498], ["Pt", "1b", 0.3283, 0.5, 0.582], ["Pt", "1b", 0.6484, 0.5, 0.4005], ["Pt", "1b", 0.6728, 0.5, 0.9362], ["Pt", "1b", 1.006, 0.5, 0.2339]], "relaxed_in": "r²SCAN", "starting_structure": "a calculated one from the Alexandria database"}, "values": {"sites": {"Ni1": {"Vzz_1e21_V_per_m2": 2.34, "asymmetry": 0.12, "isotope": "61Ni", "quadrupole_coupling_size_MHz": 9.18, "highest_NQR_line_MHz": 4.6}, "Ni2": {"Vzz_1e21_V_per_m2": 0.92, "asymmetry": 0.01, "isotope": "61Ni", "quadrupole_coupling_size_MHz": 3.59, "highest_NQR_line_MHz": 1.79}, "Ni3": {"Vzz_1e21_V_per_m2": 2.86, "asymmetry": 0.33, "isotope": "61Ni", "quadrupole_coupling_size_MHz": 11.2, "highest_NQR_line_MHz": 5.7}, "Ni4": {"Vzz_1e21_V_per_m2": -2.03, "asymmetry": 0.98, "isotope": "61Ni", "quadrupole_coupling_size_MHz": 7.97, "highest_NQR_line_MHz": 4.58}, "Ni5": {"Vzz_1e21_V_per_m2": 1.09, "asymmetry": 0.2, "isotope": "61Ni", "quadrupole_coupling_size_MHz": 4.25, "highest_NQR_line_MHz": 2.14}, "Pt1": {"Vzz_1e21_V_per_m2": -4.25, "asymmetry": 0.6, "Vzz_axis": "along b (towards a neighbouring Pt)"}, "Pt2": {"Vzz_1e21_V_per_m2": 1.07, "asymmetry": 0.7, "Vzz_axis": "at 87° to its shortest bond (to Ni)"}, "Pt3": {"Vzz_1e21_V_per_m2": -1.44, "asymmetry": 0.46, "Vzz_axis": "along its bonds to Ni and Pt"}, "Pt4": {"Vzz_1e21_V_per_m2": -2.4, "asymmetry": 0.03, "Vzz_axis": "along its bonds to Ni and Pt"}, "Pt5": {"Vzz_1e21_V_per_m2": 1.73, "asymmetry": 0.52, "Vzz_axis": "at 33° to its shortest bond (to Ni)"}, "Pt6": {"Vzz_1e21_V_per_m2": -3.67, "asymmetry": 0.25, "Vzz_axis": "along b (towards a neighbouring Pt)"}, "Pt7": {"Vzz_1e21_V_per_m2": 6.62, "asymmetry": 0.65, "Vzz_axis": "at 55° to its shortest bond (to Ni)"}}}, "ground_state": {"method": "r²SCAN", "program": "our DFT code", "energy_above_hull_meV_per_atom": 48, "magnetic_order": "ferromagnetic"}, "notes_on_the_results": {"notes": ["At Pt2, a coarser mesh of k-points changes the gradient by 7%.", "At Pt3, a coarser mesh of k-points changes the gradient by 6%.", "At Pt4, a coarser mesh of k-points changes the gradient by 9%.", "At Pt5, a coarser mesh of k-points changes the gradient by 8%.", "By Löwdin's projections in our DFT code, Pt1's d orbitals hold 9.02 electrons, and dxy + dx²−y² − (dxz + dyz)/2 − dz² is +0.02, with z along the axis of Vzz; Pt6's d orbitals hold 9.04 electrons, and dxy + dx²−y² − (dxz + dyz)/2 − dz² is +0.06, with z along the axis of Vzz; Pt7's d orbitals hold 9.05 electrons, and dxy + dx²−y² − (dxz + dyz)/2 − dz² is −0.06, with z along the axis of Vzz. These counts move charge from anions to cations, so they compare only between sites with like neighbours, and to about 0.03 electron. A positive imbalance makes Vzz more positive, but uneven p orbitals, which aren't counted, often outweigh it.", "The gradient at Pt1, Pt2, Pt3, Pt4, Pt5, Pt6 and Pt7 is what is left of large parts that cancel.", "The gradient at Ni1, Ni2, Ni3, Ni4 and Ni5 is less sure than the known error says. In our repeats of gradients over 0.3 × 10²¹ V/m² that passed our other checks, our DFT code's and VASP's sizes differed by over a quarter at 17 of 48 sites of Ni, against 4% of the sites of most other elements.", "At Ni1, Ni2, Ni3, Ni4 and Ni5, a coarser mesh of k-points may change the gradient by up to a quarter, or by 0.04 × 10²¹ V/m² where it is small.", "We haven't compared a gradient at Pt1, Pt2, Pt3, Pt4, Pt5, Pt6 and Pt7 with measurement, so the known error doesn't cover it.", "Where the asymmetry is near 1, Vzz's sign and axis say little."]}, "run_times": {"this_property": ["Our DFT code, r²SCAN single point with electric field gradients (12 atoms, 1,120 k-points, spin-polarised): 5.8 min on 16 vCPUs (Intel Xeon).", "Our DFT code, r²SCAN single point with electric field gradients on a coarser k-mesh as a check (12 atoms, 520 k-points, spin-polarised): 2.2 min on 16 vCPUs (Intel Xeon).", "Our DFT code, r²SCAN single point (12 atoms, 520 k-points, spin-polarised): 4.1 min on 16 vCPUs (Intel Xeon).", "Together these used 3.2 vCPU-hours."]}}